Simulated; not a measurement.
{"formula": "Pt2InSe3", "space_group": "P-3m1", "property": "relaxed structure and formation energy", "method": {"name": "r²SCAN", "program": "our DFT code", "known_error": "On compounds other than oxides and halides in our tests, it missed measured formation enthalpies by 0.06 eV per atom and volumes by 1.6% on average. Its competing phases and elements may have used any of our builds. Put on one zero, their energies agreed within 0.13 meV per atom in nine of ten, but about one magnetic run in fifty ended in another state."}, "notes": ["A learned potential took the relaxation's first steps, and DFT finished it. No distortion of lower symmetry was looked for, except any that an order of spins or orbitals brings, so the crystal may be unstable against one.", "The values with spin–orbit coupling rest on a further run, with no atom moved. All the others leave it out. In our tests on six compounds, our DFT code and VASP differed by 0.01 eV per atom on average in the coupling's effect on the formation energy.", "The hull is built from a list of measured and predicted phases of these elements, in the same method. Most of those were relaxed by a learned potential and then loosely by DFT, which in a few left the potential's cell as it was.", "In our tests the cohesive energies of 22 transition metals missed by 0.4 eV per atom on average, and a compound carries its elements' errors in proportion.", "The states at the Fermi level are averaged over about 0.1 eV.", "A label such as Pt1 counts that element's sites, in the structure's order.", "The formation energy is relative to fcc Pt, tetragonal In and trigonal Se.", "Our list of phases has no other structure of this formula, so none was compared."], "structure": {"cell": {"a": 7.531, "c": 5.299}, "sites": [["Pt", "1a", 0, 0, 0], ["Pt", "3e", 0.5, 0, 0], ["In", "2d", "1/3", "2/3", 0.3423], ["Se", "6i", 0.1715, 0.8285, 0.7626]], "relaxed_in": "r²SCAN", "before_relaxation": {"source": "a calculated one, made by putting other elements into a structure from the Materials Project or the Crystallography Open Database and relaxing it with the learned potential PET-OMat", "space_group": "P-3m1", "cell": {"a": 7.586, "c": 5.363}, "sites": [["Pt", "1a", 0, 0, 0], ["Pt", "3e", 0.5, 0, 0], ["In", "2d", "1/3", "2/3", 0.3475], ["Se", "6i", 0.1713, 0.8287, 0.7655]]}}, "values": {"formation_energy_eV_per_atom": -0.517, "energy_above_hull_meV_per_atom": 13, "cohesive_energy_eV_per_atom": 4.07, "band_gap_eV": 0.0, "states_at_fermi_level_per_eV_per_atom": 0.23, "unenhanced_sommerfeld_coefficient_mJ_per_K2_per_mol_of_atoms": 0.55, "density_g_per_cm3": 9.47, "volume_Å3_per_atom": 21.69, "magnetic_order": "none", "formation_energy_with_spin_orbit_eV_per_atom": -0.5, "band_gap_with_spin_orbit_eV": 0.0, "states_at_fermi_level_with_spin_orbit_per_eV_per_atom": 0.25, "dimensions_of_bonding": 3, "is_polar": false, "nearest_neighbours_Å": {"Pt–Se": 2.49, "Pt–In": 2.83}, "neighbours": {"Pt1": "6 Se at 2.57 Å [PtSe₆ octahedron, angles 82 to 98°]", "Pt2": "4 Se at 2.49 Å and 2 In at 2.83 Å", "In": "3 Pt at 2.83 Å and 3 Se at 3.07 Å", "Se": "3 Pt (2 at 2.49 and 1 at 2.57 Å) and 1 In at 3.07 Å"}, "shortest_distances_of_other_pairs_Å": {"Pt–Pt": 3.77}, "lowest_mixture_of_other_formulas": [{"formula": "PtSe2", "space_group": "P-3m1", "share_of_atoms": 0.583, "formation_energy_eV_per_atom": -0.458, "structure_is_from": "the Materials Project"}, {"formula": "Pt3In2", "space_group": "P6_3/mmc", "share_of_atoms": 0.232, "formation_energy_eV_per_atom": -0.583, "structure_is_from": "the Materials Project"}, {"formula": "In2Se3", "space_group": "P6_1", "share_of_atoms": 0.185, "formation_energy_eV_per_atom": -0.692, "structure_is_from": "the Materials Project"}], "energy_above_that_mixture_meV_per_atom": 13}, "notes_on_the_results": {"notes": ["Through its 6 Se, Pt1 shares edges with 6 Pt, and corners with 6 In. Through its 4 Se, Pt2 shares edges with 2 Pt and 2 In, and corners with 4 Pt (Pt–Se–Pt 99°). Through its 3 Se, In shares edges with 3 Pt, and corners with 3 Pt.", "The relaxed crystal is itself among the listed phases, one built by analogy with a form of TlPt₂Se₃.", "No lower state came from starting with parallel or opposed spins.", "Its electrons could fill whole bands, but these overlap the next by at least 1.00 eV."]}, "run_times": {"relaxation_and_ground_state": ["Our DFT code, r²SCAN single point, 9 runs: from 11 s (12 atoms, 288 k-points, light settings) to 36 s (24 atoms, 100 k-points, spin-polarised, light settings) on 4 vCPUs, summing to 2.6 min.", "Our DFT code, r²SCAN single point, 3 runs: from 7 s (12 atoms, 480 k-points) to 47 s (24 atoms, 144 k-points, spin-polarised, light settings) on 16 vCPUs (AMD EPYC), summing to 88 s.", "Our DFT code, r²SCAN relaxation (12 atoms, 175 k-points, 6 steps): 14 s on 16 vCPUs (AMD EPYC).", "Our DFT code, r²SCAN single point with band energies (12 atoms, 243 k-points, bands at 132 k-points): 18 s on 16 vCPUs (AMD EPYC).", "Our DFT code, r²SCAN single point with density of states (12 atoms, 72 k-points, 576-point k-mesh for the density of states): 7 s on 16 vCPUs (AMD EPYC).", "Our DFT code, r²SCAN+SOC single point with density of states (12 atoms, 72 k-points, 576-point k-mesh for the density of states): 29 s on 16 vCPUs (AMD EPYC).", "Together these used 52 vCPU-minutes."]}}